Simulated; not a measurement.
{"formula": "Ba2Au4Ge3Bi", "space_group": "P-4m2", "property": "Mössbauer parameters", "of": {"nucleus": "197Au"}, "method": {"name": "r²SCAN", "program": "dft", "known_error": "Those of linear gold(I) were 11 to 38% too small, and those of square-planar gold(III) up to 1.9 mm/s off, most of all where the measured one is near zero."}, "notes": ["Spin–orbit coupling is left out, which can move the gradients at and beside Au and Bi. In our tests it moved some heavy elements' by next to nothing, and Bi's in Bi₂Se₃ by over half.", "The line was fitted to shifts from −1.47 to +2.45 mm/s, so one outside that range may be further off."], "caution": "Some of these results are doubtful; see the notes after them.", "values": {"sites": {"Au1": {"isomer_shift_mm_per_s": null, "quadrupole_splitting_mm_per_s": -0.12, "Vzz_1e21_V_per_m2": -1.17, "asymmetry": 0, "Vzz_axis": "along c"}, "Au2": {"isomer_shift_mm_per_s": null, "quadrupole_splitting_mm_per_s": -0.18, "Vzz_1e21_V_per_m2": -1.68, "asymmetry": 0, "Vzz_axis": "along c"}, "Au3": {"isomer_shift_mm_per_s": null, "quadrupole_splitting_mm_per_s": -1.05, "Vzz_1e21_V_per_m2": -9.87, "asymmetry": 0.16, "Vzz_axis": "along c (towards a neighbouring Ge)"}}}, "structure": {"cell": {"a": 4.692, "c": 11.056}, "sites": [["Ba", "2g", 0, 0.5, 0.2369], ["Au", "1a", 0, 0, 0], ["Au", "1b", 0.5, 0.5, 0], ["Au", "2g", 0, 0.5, 0.6512], ["Ge", "1c", 0.5, 0.5, 0.5], ["Ge", "2g", 0, 0.5, 0.8828], ["Bi", "1d", 0, 0, 0.5]], "relaxed_in": "r²SCAN", "starting_structure": "a calculated one from the Alexandria database"}, "ground_state": {"method": "r²SCAN", "program": "dft", "energy_above_hull_meV_per_atom": 56, "magnetic_order": "none"}, "notes_on_the_results": {"notes": ["The parameters are for atoms at rest. Velocities are for the γ ray of 77.3 keV. The splitting has the sign of eQVzz, for the ground level's tabulated quadrupole moment Q of +547 mb (Stone, IAEA, INDC(NDS)-0833, 2021). A site's number counts its element's sites in the structure's order.", "At Au1 the isomer shift comes out as +2.77 mm/s.", "At Au1, a coarser mesh of k-points changes the quadrupole splitting by 0.02 mm/s.", "At Au2 the isomer shift comes out as +2.74 mm/s.", "At Au3 the isomer shift comes out as +3.56 mm/s.", "By Löwdin's projections in the DFT code, Au1's d orbitals hold 9.61 electrons, and dxy + dx²−y² − (dxz + dyz)/2 − dz² is 0.00, with z along the axis of Vzz; Au2's d orbitals hold 9.61 electrons, and dxy + dx²−y² − (dxz + dyz)/2 − dz² is 0.00, with z along the axis of Vzz; Au3's d orbitals hold 9.62 electrons, and dxy + dx²−y² − (dxz + dyz)/2 − dz² is +0.03, with z along the axis of Vzz. These counts move charge from anions to cations, so they compare only between sites with like neighbours, and to about 0.03 electron. A positive imbalance makes Vzz more positive, but uneven p orbitals, which aren't counted, often outweigh it.", "The isomer shift is against a source in Pt, from the density at the nucleus by a straight line that is fitted to the measured shifts of 12 sites. It misses those by nearly a fifth of their range, so the shift isn't given as a value."]}, "run_times": {"this_property": ["r²SCAN single point with electric field gradients (10 atoms, 1,620 k-points): 3.3 min on 4 vCPUs (Intel Xeon).", "r²SCAN single point with electric field gradients on a coarser k-mesh as a check (10 atoms, 768 k-points): 1.7 min on 4 vCPUs (Intel Xeon).", "r²SCAN single point (10 atoms, 384 k-points): 50 s on 4 vCPUs (AMD EPYC).", "Together these used 23 vCPU-minutes."]}}